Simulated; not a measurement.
{"formula": "Hg3CdSe4", "space_group": "Pmn2_1", "property": "Raman spectrum", "method": {"name": "harmonic modes at Γ, from force constants by displacements in r²SCAN+rVV10", "program": "The DFT code, with our own scripts for the modes and their symmetries", "known_error": "In our tests on 8 metals, half of 23 measured Raman lines were met within 2.1%, but three were 13 to 15% off."}, "notes": ["Only a few kinds of bond are examined in naming a mode's motion, so it may also stretch others.", "The lines' areas aren't calculated.", "The k-points can move a metal's low modes far: in our tests a denser mesh raised one by half in one metal, and made a large imaginary one real in another.", "The values leave out spin–orbit coupling."], "caution": "Some of these results are doubtful; see the notes after them.", "structure": {"cell": {"a": 8.668, "b": 7.508, "c": 7.099}, "sites": [["Hg", "2a", 0, 0.1659, 0], ["Hg", "4b", 0.2498, 0.333, 0.4986], ["Cd", "2a", 0, 0.8332, 0.5004], ["Se", "2a", 0, 0.1648, 0.6243], ["Se", "2a", 0, 0.8325, 0.1273], ["Se", "4b", 0.249, 0.6671, 0.6234]], "relaxed_in": "r²SCAN+rVV10", "starting_structure": "a calculated one from the Alexandria database"}, "values": {"lines_allowed_by_symmetry": 45, "strongest_line_cm-1": null, "strongest_line_percent_of_area": null, "strongest_line_efficiency_1e-9_per_cm_per_sr": null, "total_efficiency_1e-9_per_cm_per_sr": null, "lines": [{"frequency_cm-1": 13, "symmetry": "B1", "kinetic_energy_and_motion": "Hg 77%, Se 15%"}, {"frequency_cm-1": 16, "symmetry": "A2", "kinetic_energy_and_motion": "Hg 81%, Se 19%"}, {"frequency_cm-1": 16, "symmetry": "A2", "kinetic_energy_and_motion": "Hg 81%, Se 16%"}, {"frequency_cm-1": 17, "symmetry": "A1", "kinetic_energy_and_motion": "Hg 79%, Se 18%"}, {"frequency_cm-1": 23, "symmetry": "B1", "kinetic_energy_and_motion": "Hg 86%"}, {"frequency_cm-1": 24, "symmetry": "A1", "kinetic_energy_and_motion": "Hg 83%"}, {"frequency_cm-1": 25, "symmetry": "A2", "kinetic_energy_and_motion": "Hg 77%, Se 16%"}, {"frequency_cm-1": 26, "symmetry": "B2", "kinetic_energy_and_motion": "Hg 81%"}, {"frequency_cm-1": 28, "symmetry": "A2", "kinetic_energy_and_motion": "Hg 57%, Cd 23%, Se 21%"}, {"frequency_cm-1": 31, "symmetry": "B2", "kinetic_energy_and_motion": "Hg 66%, Cd 17%, Se 17%"}, {"frequency_cm-1": 34, "symmetry": "A1", "kinetic_energy_and_motion": "Hg 48%, Cd 33%, Se 19%"}, {"frequency_cm-1": 35, "symmetry": "B1", "kinetic_energy_and_motion": "Hg 61%, Cd 20%, Se 19%"}, {"frequency_cm-1": 38, "symmetry": "A1", "kinetic_energy_and_motion": "Hg 47%, Cd 32%, Se 21%"}, {"frequency_cm-1": 38, "symmetry": "B2", "kinetic_energy_and_motion": "Hg 43%, Cd 34%, Se 22%"}, {"frequency_cm-1": 79, "symmetry": "B2", "kinetic_energy_and_motion": "Hg 89%"}, {"frequency_cm-1": 88, "symmetry": "A2", "kinetic_energy_and_motion": "Hg 47%, Cd 34%, Se 19%"}, {"frequency_cm-1": 90, "symmetry": "B2", "kinetic_energy_and_motion": "Hg 53%, Cd 30%, Se 17%"}, {"frequency_cm-1": 96, "symmetry": "B2", "kinetic_energy_and_motion": "Hg 52%, Cd 36%"}, {"frequency_cm-1": 97, "symmetry": "A1", "kinetic_energy_and_motion": "Hg 68%, Cd 25%"}, {"frequency_cm-1": 98, "symmetry": "B1", "kinetic_energy_and_motion": "Hg 68%, Cd 25%"}, {"frequency_cm-1": 101, "symmetry": "A1", "kinetic_energy_and_motion": "Hg 66%, Cd 28%"}, {"frequency_cm-1": 135, "symmetry": "A1", "kinetic_energy_and_motion": "Se 66%, Cd 17%, Hg 17%; stretches Hg–Se"}, {"frequency_cm-1": 137, "symmetry": "B1", "kinetic_energy_and_motion": "Se 69%, Hg 19%; stretches Hg–Se"}, {"frequency_cm-1": 138, "symmetry": "B2", "kinetic_energy_and_motion": "Se 71%, Hg 18%; stretches Hg–Se"}, {"frequency_cm-1": 145, "symmetry": "A2", "kinetic_energy_and_motion": "Se 81%, Hg 19%; stretches Hg–Se"}, {"frequency_cm-1": 148, "symmetry": "A1", "kinetic_energy_and_motion": "Se 81%, Hg 16%; stretches Hg–Se"}, {"frequency_cm-1": 152, "symmetry": "A2", "kinetic_energy_and_motion": "Se 85%; stretches Hg–Se"}, {"frequency_cm-1": 156, "symmetry": "B2", "kinetic_energy_and_motion": "Se 82%; stretches Hg–Se"}, {"frequency_cm-1": 159, "symmetry": "B1", "kinetic_energy_and_motion": "Se 93%; stretches Hg–Se"}, {"frequency_cm-1": 160, "symmetry": "A2", "kinetic_energy_and_motion": "Se 82%; stretches Hg–Se"}, {"frequency_cm-1": 162, "symmetry": "B2", "kinetic_energy_and_motion": "Se 87%; stretches Hg–Se"}, {"frequency_cm-1": 164, "symmetry": "A1", "kinetic_energy_and_motion": "Se 97%"}, {"frequency_cm-1": 165, "symmetry": "B1", "kinetic_energy_and_motion": "Se 92%; stretches Hg–Se"}, {"frequency_cm-1": 166, "symmetry": "A1", "kinetic_energy_and_motion": "Se 96%; stretches Hg–Se"}, {"frequency_cm-1": 169, "symmetry": "B2", "kinetic_energy_and_motion": "Se 87%; stretches Hg–Se"}, {"frequency_cm-1": 173, "symmetry": "B1", "kinetic_energy_and_motion": "Se 83%; stretches Hg–Se"}, {"frequency_cm-1": 173, "symmetry": "A1", "kinetic_energy_and_motion": "Se 84%; stretches Hg–Se and Cd–Se"}, {"frequency_cm-1": 175, "symmetry": "A2", "kinetic_energy_and_motion": "Se 77%, Cd 19%"}, {"frequency_cm-1": 178, "symmetry": "B2", "kinetic_energy_and_motion": "Se 86%; stretches Cd–Se and Hg–Se"}, {"frequency_cm-1": 182, "symmetry": "B1", "kinetic_energy_and_motion": "Se 79%, Cd 16%; stretches Cd–Se and Hg–Se"}, {"frequency_cm-1": 182, "symmetry": "A2", "kinetic_energy_and_motion": "Se 84%; stretches Hg–Se"}, {"frequency_cm-1": 184, "symmetry": "B2", "kinetic_energy_and_motion": "Se 86%"}, {"frequency_cm-1": 184, "symmetry": "A1", "kinetic_energy_and_motion": "Se 79%, Cd 17%; stretches Cd–Se and Hg–Se"}, {"frequency_cm-1": 189, "symmetry": "A1", "kinetic_energy_and_motion": "Se 82%; stretches Cd–Se and Hg–Se"}, {"frequency_cm-1": 190, "symmetry": "B2", "kinetic_energy_and_motion": "Se 79%, Cd 19%; stretches Cd–Se"}], "optical_modes_by_where_symmetry_allows_them": {"Raman": "10A2", "Raman and infrared": "13A1 + 9B1 + 13B2"}}, "ground_state": {"method": "r²SCAN+rVV10", "program": "dft", "energy_above_hull_meV_per_atom": 25, "magnetic_order": "none"}, "notes_on_the_results": {"notes": ["In r²SCAN+rVV10 the crystal has no gap, so any laser would be in resonance.", "The lowest frequency is too near zero to tell whether the crystal would distort, since for such a vibration a real one under 20 cm⁻¹ can't be told from an imaginary one.", "In its harmonic spectrum, by frozen waves, a mode at Γ or on the zone's boundary is too soft, beside the calculation's noise, to be sure of its frequency or that it's real.", "The remaining notes are on the crystal's structure and ground state.", "The ground state's bands, in r²SCAN+rVV10, touch or overlap only slightly, and that functional can close a real gap."]}, "run_times": {"this_property": ["r²SCAN+rVV10 finite-difference Γ-point phonons with their ground state (16 atoms, 200 k-points): 30 min on 16 vCPUs (AMD EPYC)."]}}